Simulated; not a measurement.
{"formula": "Ba2AuAl7", "space_group": "P-4m2", "property": "plasma frequency and Fermi velocity", "method": {"name": "r²SCAN", "program": "The DFT code and BoltzTraP2 26.3.1", "known_error": "In our tests on 28 metals, its plasma frequencies missed the measured ones by 13% in the median and were mostly too high, most of all in the magnets Fe and FeSn, at 1.7 and 2.6 times the measured."}, "notes": ["BoltzTraP2 interpolated the bands from 10332 irreducible k-points. The sums over the Fermi surface are at 300 K, without spin–orbit coupling. The plasma frequency is Drude's, unscreened. All electrons are taken to have one mean free path λ, which isn't calculated. Correlations that make electrons heavier are left out."], "caution": "The crystal's structure or ground state is in some doubt; see the notes after the results.", "structure": {"cell": {"a": 4.531, "c": 11.354}, "sites": [["Ba", "2g", 0, 0.5, 0.2501], ["Au", "1a", 0, 0, 0], ["Al", "1b", 0.5, 0.5, 0], ["Al", "1c", 0.5, 0.5, 0.5], ["Al", "1d", 0, 0, 0.5], ["Al", "2g", 0, 0.5, 0.6331], ["Al", "2g", 0, 0.5, 0.876]], "relaxed_in": "r²SCAN", "starting_structure": "a calculated one from the Alexandria database"}, "values": {"plasma_frequency_eV": 3.62, "rms_fermi_velocity_1e5_m_per_s": 5.81, "resistivity_times_mean_free_path_1e-16_ohm_m2": 23.7, "lowest_plasma_frequency_eV": 2.33, "highest_plasma_frequency_eV": 4.12, "resistivity_times_mean_free_path_along_best_axis_1e-16_ohm_m2": 19.4, "resistivity_times_mean_free_path_along_worst_axis_1e-16_ohm_m2": 42.9}, "ground_state": {"method": "r²SCAN", "program": "dft", "energy_above_hull_meV_per_atom": 35, "magnetic_order": "none"}, "notes_on_the_results": {"notes": ["The plasma frequency is 4.12 eV in the ab plane and 2.33 along c, with a root mean square of 3.62. On their own k-mesh, these sums have 0.35 states per eV and atom at the Fermi level.", "The resistivity times λ is 19.4 × 10⁻¹⁶ Ω m² in the ab plane and 42.9 along c, with a harmonic mean of 23.7.", "The remaining notes are on the crystal's structure and ground state.", "The crystal lies 35 meV per atom above another structure of this formula, one built by analogy with a form of La₂AuGa₇, in space group P4mm."]}, "run_times": {"this_property": ["r²SCAN single point with band energies (10 atoms, 196 k-points, bands at 42 k-points): 16 s on 4 vCPUs (AMD EPYC).", "r²SCAN single point with band energies, 17 runs (10 atoms, 196 k-points): from 9 s (bands at 93 k-points) to 50 s (bands at 2,066 k-points) on 16 vCPUs (AMD EPYC), summing to 7.2 min.", "BoltzTraP2, band interpolation and Boltzmann transport, 5 runs (10 atoms, 4 bands): from 4 s (42 irreducible k-points) to 17 s (1,440 irreducible k-points) on 4 vCPUs (AMD EPYC), summing to 36 s.", "BoltzTraP2, band interpolation and Boltzmann transport, 2 runs (10 atoms, 4 bands): 90 s (3,759 irreducible k-points) and 8.8 min (10,332 irreducible k-points) on 32 vCPUs (AMD EPYC).", "Together these used 7.5 vCPU-hours."]}}